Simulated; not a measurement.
{"formula": "MgHg3Se4", "space_group": "P-43m", "property": "piezoelectric response", "method": {"name": "r²SCAN+rVV10, from the Berry phases and stresses of strained cells, the Born charges and the vibrations at Γ, at 0 K, with the response to a field in r²SCAN", "program": "dft", "known_error": "In our tests of r²SCAN on three crystals like wurtzite, d₃₃ was 2 to 20% from the measured one, and a soft crystal's coefficients, or those whose electrons' and atoms' parts largely cancel, can be much further off."}, "notes": ["The coefficients are the independent ones of one domain, in Voigt's notation, with x along a and y in the plane of a and b. e is for a held strain, and d for a free crystal.", "The values leave out spin–orbit coupling.", "The remaining notes are on the crystal's structure and ground state.", "The ground state's two gaps alone don't show whether spin–orbit coupling has inverted the bands."], "caution": "Some of these results are doubtful; see the notes after them.", "values": {"largest_longitudinal_e_C_per_m2": null, "largest_longitudinal_d_pC_per_N": null, "largest_shear_d_pC_per_N": null, "size_of_hydrostatic_d_pC_per_N": null, "largest_longitudinal_g_mV_m_per_N": null, "largest_thickness_coupling_k2_percent": null, "largest_shear_thickness_coupling_k2_percent": null, "largest_clamped_film_e31f_C_per_m2": null, "largest_harvesting_figure_GPa": null, "e_C_per_m2": null, "d_pC_per_N": null}, "structure": {"cell": {"a": 6.089}, "sites": [["Mg", "1a", 0, 0, 0], ["Hg", "3c", 0, 0.5, 0.5], ["Se", "4e", 0.2437, 0.2437, 0.2437]], "relaxed_in": "r²SCAN+rVV10", "starting_structure": "a calculated one, made by putting other elements into a structure from the Materials Project or the Crystallography Open Database and relaxing it with the learned potential PET-OMat"}, "ground_state": {"method": "r²SCAN+rVV10", "program": "dft", "energy_above_hull_meV_per_atom": 37, "magnetic_order": "none"}, "notes_on_the_results": {"notes": ["The numbers that follow are only as calculated, and are too unsure to count as results. In r²SCAN+rVV10 the least direct gap is only 0.29 eV, under our limit of 0.3 eV, below which the response to a field may not be converged.", "Piezoelectric stress coefficient: e₁₄ = 0.38 C/m². Strain coefficient, for a free crystal, as calculated but too unsure to count: d₁₄ = 18.8 pC/N.", "Elastic constants, with the atoms free and no field: C₁₁ = 62.1, C₁₂ = 47.8 and C₄₄ = 20.2 GPa.", "The longitudinal e is largest in size along [111], at +0.44 C/m². Of that, −0.96 comes from the electrons with the atoms held, and +1.40 from the atoms' shifts.", "A plate's most nearly longitudinal thickness vibration has a coupling k² of up to 1.4%, with the plate's normal along [111]. Along it, the static permittivity with the cell held is 19.3, and the stiffness against stretching is 80 GPa. A shear thickness vibration's k² is up to 4.0%, with the normal along [110]. Its motion is along (x, y, z) = (0.00, 0.00, 1.00), with an e of 0.38 C/m² in size and a stiffness at zero field of 20.2 GPa. The static permittivity along that normal is 19.3.", "In a film that its substrate holds in the plane, the transverse coefficient e₃₁,f, which is the charge on its faces for a stretch in the plane, is up to 0.44 C/m² in size, with the film's normal along [111]. With that normal, e₃₁,f is −0.43 C/m² for any stretch in the plane. Of the −0.43, +0.96 comes from the electrons with the atoms held, and −1.39 from the atoms' shifts. The harvesting figure e₃₁,f²/ε is up to 1.1 GPa, with the normal along [111], where the film's relative permittivity is 19.6.", "In size, the largest longitudinal d is 10.9 pC/N, along [111]. The largest voltage coefficient g of a plate with electrodes on its faces, which is d over the free crystal's permittivity, both along its normal, is 60.9 mV m/N, along [111]. The largest shear coefficient of any cut is 18.8 pC/N in size, with the field along [001], and the shear in the plane normal to the field. The crystal isn't polar, so an equal pressure on all sides gives no polarisation.", "The remaining notes are on the crystal's structure and ground state.", "In r²SCAN+rVV10, a gap as narrow as this crystal's is often half the real one, or less."]}, "run_times": {"this_property": ["r²SCAN+rVV10 finite-difference Γ-point phonons with their ground state, 2 runs (8 atoms): 59 s (256 k-points) and 2.2 min (686 k-points) on 16 vCPUs (AMD EPYC).", "r²SCAN DFPT permittivity and Born charges with their ground state (8 atoms, 256 k-points, further k-points of its own for the field's response): 1.9 min on 4 vCPUs (Intel Xeon 6975P-C).", "r²SCAN+rVV10 single point with Berry-phase polarisation (8 atoms, 8×8×8 k-mesh): 74 s on 4 vCPUs (AMD EPYC).", "r²SCAN+rVV10 single point with Berry-phase polarisation, 2 runs (8 atoms, 8×8×8 k-mesh): 56 to 60 s each on 16 vCPUs (AMD EPYC).", "Together these used 94 vCPU-minutes."]}}